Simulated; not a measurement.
{"formula": "ZrPdCuAl", "space_group": "P-6m2", "property": "relaxed structure and formation energy", "method": {"name": "r²SCAN", "program": "dft", "known_error": "On alloys and other crystals with few anions or none in our tests, it missed measured formation enthalpies by 0.05 eV per atom and volumes by 1.5% on average. Its competing phases and elements may have used any of our builds. Put on one zero, their energies agreed within 0.13 meV per atom in nine of ten, but about one magnetic run in fifty ended in another state."}, "notes": ["A learned potential took the relaxation's first steps, and DFT finished it. No distortion of lower symmetry was looked for, except any that an order of spins or orbitals brings, so the crystal may be unstable against one.", "The hull is built from a list of measured and predicted phases of these elements, in the same method. Most of those were relaxed by a learned potential and then loosely by DFT, which in a few left the potential's cell as it was.", "In our tests the cohesive energies of 22 transition metals missed by 0.4 eV per atom on average, and a compound carries its elements' errors in proportion.", "The states at the Fermi level are averaged over about 0.1 eV.", "A label such as Zr1 counts that element's sites, in the structure's order.", "The formation energy is relative to ω-Zr (lower in r²SCAN than its usual form), fcc Pd (ferromagnetic in r²SCAN, unlike the real metal; the moments lower that metal by about 10 meV per Pd atom), fcc Cu and fcc Al.", "Our list of phases has no other structure of this formula, so none was compared."], "values": {"formation_energy_eV_per_atom": -0.613, "energy_above_hull_meV_per_atom": 22, "cohesive_energy_eV_per_atom": 4.93, "band_gap_eV": 0.0, "states_at_fermi_level_per_eV_per_atom": 0.61, "unenhanced_sommerfeld_coefficient_mJ_per_K2_per_mol_of_atoms": 1.44, "density_g_per_cm3": 7.36, "volume_Å3_per_atom": 16.25, "magnetic_order": "none", "dimensions_of_bonding": 3, "is_polar": false, "nearest_neighbours_Å": {"Cu–Al": 2.53, "Pd–Al": 2.58, "Zr–Pd": 2.74, "Zr–Cu": 2.79}, "neighbours": {"Zr1": "2 Pd at 2.74 Å, 6 Cu at 2.79 Å and 6 Al at 3.13 Å", "Zr2": "2 Cu at 2.83 Å, 6 Pd at 2.83 Å and 6 Al at 3.31 Å", "Pd": "3 Al at 2.58 Å, 4 Zr (1 at 2.74 and 3 at 2.83 Å), 1 Pd at 2.82 Å and 3 Cu at 2.83 Å", "Cu": "3 Al at 2.53 Å, 1 Cu at 2.65 Å, 4 Zr (3 at 2.79 and 1 at 2.83 Å) and 3 Pd at 2.83 Å", "Al": "3 Cu at 2.53 Å, 3 Pd at 2.58 Å and 6 Zr (3 at 3.13 and 3 at 3.31 Å)"}, "shortest_distances_of_other_pairs_Å": {"Al–Al": 3.88}, "lowest_mixture_of_other_formulas": [{"formula": "Zr3PdCu2Al3", "space_group": "P-62m", "share_of_atoms": 0.375, "formation_energy_eV_per_atom": -0.611, "structure_is_from": "OQMD"}, {"formula": "Zr6Pd16Al7", "space_group": "Fm-3m", "share_of_atoms": 0.345, "formation_energy_eV_per_atom": -0.877, "structure_is_by_analogy": true}, {"formula": "Zr6Cu16Al7", "space_group": "Fm-3m", "share_of_atoms": 0.173, "formation_energy_eV_per_atom": -0.39, "structure_is_from": "the Materials Project"}, {"formula": "ZrPdCu4", "space_group": "F-43m", "share_of_atoms": 0.107, "formation_energy_eV_per_atom": -0.342, "structure_is_from": "OQMD"}], "energy_above_that_mixture_meV_per_atom": 22}, "structure": {"cell": {"a": 4.252, "c": 8.306}, "sites": [["Zr", "1a", 0, 0, 0], ["Zr", "1d", "1/3", "2/3", 0.5], ["Pd", "2g", 0, 0, 0.33], ["Cu", "2h", "1/3", "2/3", 0.1595], ["Al", "2i", "2/3", "1/3", 0.2334]], "relaxed_in": "r²SCAN", "before_relaxation": {"source": "a calculated one from the Open Quantum Materials Database", "space_group": "P-6m2", "cell": {"a": 4.289, "c": 8.349}, "sites": [["Zr", "1a", 0, 0, 0], ["Zr", "1d", "1/3", "2/3", 0.5], ["Pd", "2g", 0, 0, 0.3299], ["Cu", "2h", "1/3", "2/3", 0.1584], ["Al", "2i", "2/3", "1/3", 0.2375]]}}, "notes_on_the_results": {"notes": ["No lower state came from starting with parallel or opposed spins."]}, "run_times": {"relaxation_and_ground_state": ["The learned potential PET-MAD, first guess at the structure, which DFT may not use (8 atoms): 14 s on 4 vCPUs (Intel Xeon).", "r²SCAN single point, 12 runs (8 atoms): from 7 s (320 k-points, light settings) to 20 s (864 k-points) on 4 vCPUs (AMD EPYC), summing to 2.7 min.", "r²SCAN single point, 4 runs (16 atoms, spin-polarised, light settings): from 13 s to 18 s (both of those: 160 k-points) on 16 vCPUs (AMD EPYC), summing to 64 s.", "r²SCAN relaxation (8 atoms, 405 k-points, 4 steps): 17 s on 4 vCPUs (AMD EPYC).", "r²SCAN single point with band energies (8 atoms, 405 k-points, bands at 158 k-points): 21 s on 4 vCPUs (AMD EPYC).", "Together these used 31 vCPU-minutes."]}}